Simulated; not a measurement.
{"formula": "La2FePtN", "space_group": "P4/mmm", "property": "plasma frequency and Fermi velocity", "method": {"name": "r²SCAN", "program": "The DFT code and BoltzTraP2 26.3.1", "known_error": "In our tests on 28 metals, its plasma frequencies missed the measured ones by 13% in the median and were mostly too high, most of all in the magnets Fe and FeSn, at 1.7 and 2.6 times the measured."}, "notes": ["BoltzTraP2 interpolated the bands from 655 irreducible k-points. The sums over the Fermi surface are at 300 K, without spin–orbit coupling. The plasma frequency is Drude's, unscreened. All electrons are taken to have one mean free path λ, which isn't calculated. Correlations that make electrons heavier are left out.", "These are the figures of the magnetic order that is given, and can change much with that order.", "The remaining notes are on the crystal's structure and ground state.", "r²SCAN can give a metal moments that are too large, or that the real one lacks, and can choose the wrong order.", "r²SCAN puts the magnetic metals Cr, Fe and Co too low in energy beside many of their compounds, so this crystal's energy above the hull may be too high."], "values": {"plasma_frequency_eV": 3.22, "rms_fermi_velocity_1e5_m_per_s": 3.92, "resistivity_times_mean_free_path_1e-16_ohm_m2": 20.1, "lowest_plasma_frequency_eV": 3.02, "highest_plasma_frequency_eV": 3.32, "resistivity_times_mean_free_path_along_best_axis_1e-16_ohm_m2": 18.6, "resistivity_times_mean_free_path_along_worst_axis_1e-16_ohm_m2": 24.0}, "structure": {"cell": {"a": 5.24, "c": 3.68}, "sites": [["La", "2e", 0, 0.5, 0.5], ["Fe", "1a", 0, 0, 0], ["Pt", "1c", 0.5, 0.5, 0], ["N", "1b", 0, 0, 0.5]], "relaxed_in": "r²SCAN", "starting_structure": "a calculated one from the Alexandria database"}, "ground_state": {"method": "r²SCAN", "program": "dft", "energy_above_hull_meV_per_atom": 127, "magnetic_order": "antiferromagnetic"}, "notes_on_the_results": {"notes": ["The plasma frequency is 3.32 eV in the ab plane and 3.02 along c, with a root mean square of 3.22. On their own k-mesh, these sums have 0.52 states per eV and atom at the Fermi level.", "The resistivity times λ is 18.6 × 10⁻¹⁶ Ω m² in the ab plane and 24.0 along c, with a harmonic mean of 20.1."]}, "run_times": {"this_property": ["r²SCAN single point with band energies, 7 runs (10 atoms, 512 k-points, spin-polarised): from 11 s (bands at 50 k-points) to 50 s (bands at 655 k-points) on 16 vCPUs, summing to 3.1 min.", "BoltzTraP2, band interpolation and Boltzmann transport, 4 runs (10 atoms): from 3 s (10 bands, 50 irreducible k-points) to 7 s (12 bands, 655 irreducible k-points) on 4 vCPUs (AMD EPYC), summing to 19 s.", "Together these used 51 vCPU-minutes."]}}